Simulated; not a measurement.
{"formula": "Ag2GeS3", "space_group": "Cmc2_1", "property": "the gap in a hybrid whose share of exact exchange follows the crystal's screening", "method": {"name": "a dielectric-dependent hybrid, starting from the crystal as relaxed in r²SCAN", "program": "dft", "run_in": "DD-r²SCANH with spin–orbit coupling", "in_general": "DD-r²SCANH is r²SCAN with a share 1/ε∞ of exact exchange at every range. Elements beyond Ni bring spin–orbit coupling, except beside some lanthanides. Zero-point motion, narrowing wide gaps by up to 1 eV, is omitted. Allowing for both, over 39 solids (Riemelmoser et al., 2026, Nat. Commun. 17, 8323) its mean error was 0.1 eV for gaps under 4.5 eV and 0.4 above. HSE06 rivals it only below 2 eV. The DFT code gives the permittivity and the levels, and our own scripts find the band edges among them.", "caveats": ["This hybrid has no fitted number, but its authors chose r²SCAN as its base by agreement with measured band gaps, and this crystal may have been among those compared."]}, "notes": ["The DFT code calculated the crystal as relaxed in r²SCAN, with no atom moved, in the dielectric-dependent hybrid DD-r²SCANH, which here is r²SCAN with 13.9% exact exchange at every range."], "structure": {"cell": {"a": 11.814, "b": 7.04, "c": 6.451}, "sites": [["Ag", "8b", 0.1549, 0.1475, 0], ["Ge", "4a", 0, 0.3407, 0.4713], ["S", "4a", 0, 0.3592, 0.8348], ["S", "8b", 0.1565, 0.1956, 0.3889]], "relaxed_in": "r²SCAN", "starting_structure": "a calculated one from the Materials Project"}, "values": {"band_gap_by_DD-r²SCANH_in_eV": 1.8, "excess_of_the_least_direct_gap_over_the_band_gap_by_DD-r²SCANH_in_eV": 0.16, "electronic_permittivity_by_r²SCAN": 7.2}, "notes_on_the_results": {"notes": ["That share is the inverse of the electronic permittivity, which by perturbation theory in r²SCAN is 7.20, the mean of the principal values 6.83, 7.10 and 7.66.", "Band gap in DD-r²SCANH, with spin–orbit coupling: 1.80 eV, indirect, from a point near k = (1, 0.19, 0) to Γ. The least direct gap is 1.96 eV, at Γ. Without the coupling the band gap is 1.81 eV. The change that the coupling makes was found on a coarser k-mesh. Here k is in the reciprocal axes of the conventional cell."]}, "run_times": {"this_calculation": ["r²SCAN DFPT permittivity and Born charges with their ground state (12 atoms, 96 k-points, further k-points of its own for the field's response): 66 s on 16 vCPUs (AMD EPYC).", "r²SCAN-based global hybrid single point, 2 runs (12 atoms): 21 s (3×3×3 k-mesh) and 76 s (64 k-points) on 16 vCPUs (Intel Xeon).", "r²SCAN-based global hybrid single point with band energies, 2 runs (12 atoms): 45 s (3×3×3 k-mesh, bands at 5 k-points) and 89 s (64 k-points, bands at 1 k-point) on 16 vCPUs (Intel Xeon).", "r²SCAN+SOC single point with band energies (12 atoms, 48 k-points, with a search for the band edges over many further k-points): 20 s on 16 vCPUs (Intel Xeon).", "r²SCAN-based global hybrid+SOC single point with band energies (12 atoms, 3×3×3 k-mesh, bands at 2 k-points): 1.9 min on 32 vCPUs (AMD EPYC).", "Together these used 2.4 vCPU-hours."]}}